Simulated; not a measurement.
{"formula": "Ba2SiSe3S", "space_group": "P2_1/m", "property": "refractive index and optical absorption", "method": {"name": "r²SCAN+rVV10 by independent particles, moved to HSE06's gap, without excitons, local fields, phonons or spin–orbit coupling", "program": "dft", "known_error": "In our tests on 54 crystals with direct gaps over 1.2 eV, it missed the refractive index measured below the gap by 3% on average, while Abbe numbers were about a quarter too high, and absorption near the edge was often only half the measured."}, "notes": ["The onsets share the error of HSE06's gap. In our tests on 150 semiconductors to which it gave 1 to 4 eV, HSE06 missed the measured gap by 0.3 eV on average, and was up to about 1 eV too narrow in ionic ones.", "Coordinates of k are in the reciprocal axes of the conventional cell.", "The remaining notes are on the crystal's structure and ground state.", "The gap in r²SCAN+rVV10 is typically 20 to 30% too narrow, by our tests."], "values": {"refractive_index_at_long_wavelengths": 2.28, "electronic_permittivity": 5.22, "refractive_index_at_589_nm": 2.39, "refractive_index_at_589_nm_by_polarisation": {"at 43° from a": 2.36, "along b": 2.4, "at 23° from c": 2.42}, "birefringence_at_long_wavelengths": 0.047, "birefringence_at_589_nm": 0.054, "abbe_number": 16, "onset_of_direct_absorption_at_1_per_μm_eV": 3.44, "onset_above_band_gap_eV": 0.09, "onset_of_direct_absorption_at_10_per_μm_eV": 4.1, "direct_absorption_at_589_nm_per_μm": 0, "efficiency_of_an_ideal_solar_cell_0.5_μm_thick_by_direct_absorption_percent": 1.4}, "structure": {"cell": {"a": 6.8, "b": 7.019, "c": 9.12, "beta": 109.69}, "sites": [["Ba", "2e", 0.1975, 0.25, 0.4131], ["Ba", "2e", 0.2879, 0.25, 0.9593], ["Si", "2e", 0.6997, 0.25, 0.791], ["Se", "2e", 0.9063, 0.25, 0.6395], ["Se", "4f", 0.4849, 0.505, 0.7239], ["S", "2e", 0.8578, 0.25, 0.036]], "relaxed_in": "r²SCAN+rVV10", "starting_structure": "a calculated one, made by putting other elements into a structure from the Materials Project or the Crystallography Open Database and relaxing it with the learned potential PET-OMat"}, "ground_state": {"method": "r²SCAN+rVV10", "program": "dft", "energy_above_hull_meV_per_atom": 27, "magnetic_order": "none"}, "notes_on_the_results": {"notes": ["Every transition is moved up by 0.48 eV, which makes the least direct gap 3.38 eV, as in HSE06. The band gap in HSE06 is 3.35 eV, and without phonons nothing is absorbed between the two.", "The transition across r²SCAN+rVV10's least direct gap, at the zone-boundary point k = (0.5, 0, 0), is weak: its Kane energy 2|p|²/m is 0.04 eV, as a mean over polarisations. The first transition at that point whose mean Kane energy is 1 eV or more lies 0.87 eV higher.", "Some polarisation reaches 1 per μm at 3.41 eV, and at 3.85 eV all of them do, a spread of 0.44 eV. The first polarisation lies along b and the last at 31° from a, 90° apart.", "Up to 10 eV, the mean ε₂, smoothed, has a peak of 9.2 at 7.4 eV."]}, "run_times": {"this_property": ["HSE06 single point with band energies (14 atoms, 24 k-points, bands at 4 k-points): 33 s on 16 vCPUs (AMD EPYC).", "r²SCAN+rVV10 single point with independent-particle optics, 2 runs (14 atoms, 48 k-points): 48 s (1 k-point for the optics, 51 empty bands) and 26 min (93 empty bands) on 4 vCPUs (AMD EPYC).", "Together these used 1.9 vCPU-hours."]}}